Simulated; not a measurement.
{"formula": "CaMg3Rh2", "space_group": "P6/mmm", "property": "electric field gradients and quadrupole couplings", "method": {"name": "r²SCAN", "program": "dft", "known_error": "In our tests on 74 crystals, 83 quadrupole couplings of various elements lay typically 10% from the measured ones, and within 25% four times in five, though small ones can be far off."}, "notes": ["The gradients are for atoms at rest. Vzz is the tensor's principal value of largest size. A coupling is the size of eQVzz/h, for the isotope's tabulated quadrupole moment Q (Stone, IAEA, INDC(NDS)-0833, 2021). A site's number counts its element's sites in the structure's order."], "caution": "Some of these results are doubtful; see the notes after them.", "structure": {"cell": {"a": 9.859, "c": 4.248}, "sites": [["Ca", "1a", 0, 0, 0], ["Ca", "2d", "1/3", "2/3", 0.5], ["Mg", "3f", 0.5, 0, 0], ["Mg", "6k", 0.2908, 0, 0.5], ["Rh", "6l", 0.1828, 0.3656, 0]], "relaxed_in": "r²SCAN", "starting_structure": "a calculated one from the Alexandria database"}, "values": {"sites": {"Ca1": {"Vzz_1e21_V_per_m2": 5.72, "asymmetry": 0.0, "isotope": "43Ca", "quadrupole_coupling_size_MHz": 5.64, "highest_NQR_line_MHz": 1.21}, "Ca2": {"Vzz_1e21_V_per_m2": -0.72, "asymmetry": 0.0, "isotope": "43Ca", "quadrupole_coupling_size_MHz": 0.715, "highest_NQR_line_MHz": 0.153}, "Mg1": {"Vzz_1e21_V_per_m2": -2.93, "asymmetry": 0.94, "Vzz_axis": "at right angles to c", "isotope": "25Mg", "quadrupole_coupling_size_MHz": 14.1, "highest_NQR_line_MHz": 3.76}, "Mg2": {"Vzz_1e21_V_per_m2": 2.47, "asymmetry": 0.57, "Vzz_axis": "at right angles to c", "isotope": "25Mg", "quadrupole_coupling_size_MHz": 11.9, "highest_NQR_line_MHz": 3.37}, "Rh": {"Vzz_1e21_V_per_m2": -6.85, "asymmetry": 0.72}}}, "ground_state": {"method": "r²SCAN", "program": "dft", "energy_above_hull_meV_per_atom": 49, "magnetic_order": "none"}, "notes_on_the_results": {"notes": ["At Ca1, Ca2 and Rh, a coarser mesh of k-points may change the gradient by up to a quarter, or by 0.04 × 10²¹ V/m² where it is small.", "Where the asymmetry is near 1, Vzz's sign and axis say little."]}, "run_times": {"this_property": ["r²SCAN single point with electric field gradients (18 atoms, 735 k-points): 13 s on 16 vCPUs (AMD EPYC).", "r²SCAN single point with electric field gradients (18 atoms, 300 k-points): 67 s on 4 vCPUs (Intel Xeon).", "Together these used 7.9 vCPU-minutes."]}}